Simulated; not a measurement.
{"formula": "EuCdP2O7", "space_group": "P-1", "property": "electric field gradients and quadrupole couplings", "method": {"name": "r²SCAN", "program": "dft", "known_error": "In our tests on 74 crystals, none a known magnet or with a U, 83 quadrupole couplings lay typically 10% from the measured ones, but small ones can be far off, and in four salts with nearly degenerate d orbitals Fe's Mössbauer splittings were mostly 1.6 to 3 times too large."}, "notes": ["The gradients are for atoms at rest. Vzz is the tensor's principal value of largest size. A coupling is the size of eQVzz/h, for the isotope's tabulated quadrupole moment Q (Stone, IAEA, INDC(NDS)-0833, 2021). A site's number counts its element's sites in the structure's order.", "Spin–orbit coupling is left out, which can move the gradients at and beside Eu. In our tests it moved some heavy elements' by next to nothing, and Bi's in Bi₂Se₃ by over half.", "We haven't compared a gradient at Eu with measurement, so the known error doesn't cover it.", "The gradients are those of the magnetic state, whose order, uneven filling of the orbitals or slight distortion can give a site a gradient or an asymmetry that the structure's symmetry forbids. Where it makes a site's atoms differ, the largest is given. An NQR line leaves out the hyperfine field of that order, which would split it.", "The remaining notes are on the crystal's structure and ground state.", "r²SCAN can make the volume of a compound of divalent Eu 5% too small.", "r²SCAN can choose the wrong magnetic order in a metal."], "caution": "Some of these results are doubtful; see the notes after them.", "structure": {"cell": {"a": 6.816, "b": 6.714, "c": 6.806, "alpha": 66.01, "beta": 83.91, "gamma": 88.78}, "sites": [["Eu", "2i", 0.1284, 0.2947, 0.2366], ["Cd", "2i", 0.3507, 0.7278, 0.3978], ["P", "2i", 0.1407, 0.2275, 0.7341], ["P", "2i", 0.362, 0.8208, 0.8668], ["O", "2i", 0.0191, 0.8475, 0.365], ["O", "2i", 0.0636, 0.3517, 0.8652], ["O", "2i", 0.2394, 0.0175, 0.9007], ["O", "2i", 0.2508, 0.7582, 0.7181], ["O", "2i", 0.3054, 0.351, 0.5514], ["O", "2i", 0.3627, 0.6468, 0.0952], ["O", "2i", 0.4328, 0.0844, 0.2373]], "relaxed_in": "r²SCAN", "starting_structure": "a guess, made by putting other elements into another crystal's structure, and relaxing or resizing it with learned potentials"}, "values": {"sites": {"Eu": {"Vzz_1e21_V_per_m2": -9.3, "asymmetry": 0.8, "isotope": "151Eu", "quadrupole_coupling_size_MHz": 203, "highest_NQR_line_MHz": 55.5}, "Cd": {"Vzz_1e21_V_per_m2": 5.6, "asymmetry": 0.67}, "P1": {"Vzz_1e21_V_per_m2": 4.82, "asymmetry": 0.49}, "P2": {"Vzz_1e21_V_per_m2": 6.58, "asymmetry": 0.23}, "O1": {"Vzz_1e21_V_per_m2": 8.19, "asymmetry": 0.27, "Vzz_axis": "towards a neighbouring P", "isotope": "17O", "quadrupole_coupling_size_MHz": 5.07, "highest_NQR_line_MHz": 1.5}, "O2": {"Vzz_1e21_V_per_m2": 8.44, "asymmetry": 0.41, "Vzz_axis": "towards a neighbouring P", "isotope": "17O", "quadrupole_coupling_size_MHz": 5.23, "highest_NQR_line_MHz": 1.52}, "O3": {"Vzz_1e21_V_per_m2": 13.0, "asymmetry": 0.42, "Vzz_axis": "at 23° to its shortest bond (to P)", "isotope": "17O", "quadrupole_coupling_size_MHz": 8.06, "highest_NQR_line_MHz": 2.34}, "O4": {"Vzz_1e21_V_per_m2": 8.82, "asymmetry": 0.36, "Vzz_axis": "towards a neighbouring P", "isotope": "17O", "quadrupole_coupling_size_MHz": 5.46, "highest_NQR_line_MHz": 1.6}, "O5": {"Vzz_1e21_V_per_m2": 8.06, "asymmetry": 0.41, "Vzz_axis": "towards a neighbouring P", "isotope": "17O", "quadrupole_coupling_size_MHz": 4.99, "highest_NQR_line_MHz": 1.45}, "O6": {"Vzz_1e21_V_per_m2": 8.74, "asymmetry": 0.5, "Vzz_axis": "towards a neighbouring P", "isotope": "17O", "quadrupole_coupling_size_MHz": 5.41, "highest_NQR_line_MHz": 1.55}, "O7": {"Vzz_1e21_V_per_m2": 8.81, "asymmetry": 0.61, "Vzz_axis": "towards a neighbouring P", "isotope": "17O", "quadrupole_coupling_size_MHz": 5.45, "highest_NQR_line_MHz": 1.54}}}, "ground_state": {"method": "r²SCAN", "program": "dft", "energy_above_hull_meV_per_atom": 1, "magnetic_order": "ferromagnetic", "kind_of_order_is_decided_in_this_method": false}, "notes_on_the_results": {"notes": ["By Löwdin's projections, O3's p orbital along the axis of Vzz holds 1.48 electrons, and the two across it 1.81 each on average; O4's p orbital along the axis of Vzz holds 1.57 electrons, and the two across it 1.78 each on average; O7's p orbital along the axis of Vzz holds 1.57 electrons, and the two across it 1.78 each on average. These counts move charge from anions to cations, so they compare only between sites with like neighbours, and to about 0.03 electron. In our tests such counts followed large changes of a gradient, but not always those of about 10%.", "At Eu, Cd, P1 and P2, a coarser mesh of k-points may change the gradient by up to a quarter, or by 0.04 × 10²¹ V/m² where it is small.", "Where the asymmetry is near 1, Vzz's sign and axis say little.", "The remaining notes are on the crystal's structure and ground state.", "Going by its formulas, the lowest mixture of competing phases holds more trivalent Eu than the crystal does. r²SCAN binds that ion too weakly, and so puts the crystal too low against that mixture.", "The magnetic order is undecided, since the lowest states are too close to rank with confidence.", "r²SCAN puts europium's filled 4f states too high, which often closes a gap, and then makes its magnetic order unreliable. In that functional the crystal's electrons nearly fill whole bands, so the real one may well be a semiconductor."]}, "run_times": {"this_property": ["r²SCAN single point with electric field gradients, 2 runs (22 atoms, spin-polarised): 68 s (336 k-points) and 8.1 min (720 k-points) on 16 vCPUs.", "r²SCAN single point (22 atoms, 336 k-points, spin-polarised): 4.2 min on 16 vCPUs (Intel Xeon).", "Together these used 3.6 vCPU-hours."]}}